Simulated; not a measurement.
{"series": "Loss of C2H4 from MCp(C2H4)(CO) as a neutral molecule, in the gas", "what_changes": "the central atom, M", "about": "These values are gathered from the members' own records, and the series may have further members that aren't given here. A pair of members is compared in the methods that have both. The methods disagree on it if two put it in opposite orders, each by more than any stated margin, and it's otherwise too close to tell if one is within that margin. Signs are counted likewise. A percentage is null where the mean size is within the margin. Agreement between methods doesn't show that they're right.", "quantities": [{"quantity": "the reaction's enthalpy at 298 K, in kJ/mol", "methods_and_checks": ["Single points, in Gaussian bases, on PBE0-D3(BJ) structures, with shared vibrational and spin–orbit terms. CCSD(T) is in a triple-zeta basis, with MP2's correction to quadruple zeta. A member may never have been made. The check that follows covers only the members that are marked as within it. On 25 measured binding enthalpies of neutral ligands (mostly CO on transition metals, and amines and ethers on group 13), ωB97M-V is off by a mean of 13 kJ/mol (12%), and misses the marks that were set beforehand."], "members": [{"member": "CoCp(C2H4)(CO)", "note": "It's within the check. ωB97M-V's reaction energy is 65 kJ/mol below CCSD(T)'s 158 (both electronic), so the main value is unsure. CCSD(T) is unsure for CoCp(C2H4)(CO), whose T1 diagnostic is 0.043. CCSD(T) is unsure for CoCp(CO), whose T1 diagnostic is 0.040. Its own record has more doubts.", "ωB97M-V": 84.3, "PBE0-D3(BJ)": 91.0, "r²SCAN-D4": 139.0, "ωB97M(2)": 255.0, "CCSD(T)": 149.0}, {"member": "RhCp(C2H4)(CO)", "note": "The DFT code warned of RhCp(CO) in r²SCAN-D4 (changed spin), so that method's value is less sure. In ωB97M-V the triplet of RhCp(CO) is only 9 kJ/mol higher, which is too little to be sure of its spin.", "ωB97M-V": 188.7, "PBE0-D3(BJ)": 203.9, "r²SCAN-D4": 211.4, "ωB97M(2)": 213.8, "CCSD(T)": 206.5}, {"member": "IrCp(C2H4)(CO)", "note": "In ωB97M-V the broken-symmetry singlet (a mixture of spins, with ⟨S²⟩ = 0.63 in ωB97M-V) of IrCp(CO) is only 8 kJ/mol higher, which is too little to be sure of its spin.", "ωB97M-V": 246.9, "PBE0-D3(BJ)": 257.9, "r²SCAN-D4": 248.8, "ωB97M(2)": 271.9, "CCSD(T)": 259.1}], "agreement": {"margin": 4.0, "all methods": {"on_each_member's_sign": {"agree": 3, "disagree": 0}, "on_each_pair's_order": {"agree": 2, "disagree": 1}}, "PBE0-D3(BJ) against ωB97M-V": {"on_each_member's_sign": {"agree": 3, "disagree": 0}, "on_each_pair's_order": {"agree": 3, "disagree": 0}, "mean_difference": 11.0, "mean_absolute_difference_as_percent_of_the_mean_size": 6.3, "mean_absolute_difference_in_changes_between_members_as_percent_of_their_mean_size": 5.2}, "r²SCAN-D4 against ωB97M-V": {"on_each_member's_sign": {"agree": 3, "disagree": 0}, "on_each_pair's_order": {"agree": 3, "disagree": 0}, "mean_difference": 26.4, "mean_absolute_difference_as_percent_of_the_mean_size": 15.3, "mean_absolute_difference_in_changes_between_members_as_percent_of_their_mean_size": 32.5}, "ωB97M(2) against ωB97M-V": {"on_each_member's_sign": {"agree": 3, "disagree": 0}, "on_each_pair's_order": {"agree": 2, "disagree": 1}, "mean_difference": 73.6, "mean_absolute_difference_as_percent_of_the_mean_size": 42.5, "mean_absolute_difference_in_changes_between_members_as_percent_of_their_mean_size": 89.6}, "CCSD(T) against ωB97M-V": {"on_each_member's_sign": {"agree": 3, "disagree": 0}, "on_each_pair's_order": {"agree": 3, "disagree": 0}, "mean_difference": 31.6, "mean_absolute_difference_as_percent_of_the_mean_size": 18.2, "mean_absolute_difference_in_changes_between_members_as_percent_of_their_mean_size": 32.3}}}]}